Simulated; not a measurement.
{"property": "capture of carriers at a defect's level", "host": "α-quartz SiO₂", "formula": "SiO2", "space_group": "P3_221", "defect": "P on a site of Si next to a vacancy of Si", "symbol": "P_Si–v_Si", "level": "(-2/-3)", "method": "Every value is calculated by DFT, and not measured, in our plane-wave PAW DFT code. Each is under its method's name: the screened hybrid HSE06; DD-r²SCAN, which is r²SCAN with a share of 1/ε∞ = 0.417 of unscreened exact exchange; the middle-range hybrid HISS; or plain r²SCAN, whose gap is too narrow. The cell has 144 sites, on r²SCAN's lattice, with one mean-value k-point and smooth cutoffs centred on 510 eV (HSE06 and HISS) and 540 eV (DD-r²SCAN and r²SCAN). Each charge's start came from a search of many sites, shapes and spins in r²SCAN and HSE06, on an earlier build. HSE06 relaxed those starts. To find two states that a downhill path joins, one charge's structure is then given the other charge and relaxed. Each method relaxed both states at those spins, and followed each along the line through the minima, with closed shells kept unpolarised. Lower electronic states were searched for at both minima's structures, and not at the other points. The points take a looser SCF tolerance than the default, which moved a test's energy by under 0.2 meV. Where the carrier leaves its orbital on the defect, the difference of the two curves is extended as a straight line. Levels have Kumagai and Oba's correction (Phys. Rev. B 89, 195205), and count from that method's own band edges. The ions beyond the cell are added, as a second vibration that a point charge displaces, to the relaxation energies, Huang–Rhys factors, light, barriers and cross-sections. Cross-sections follow Alkauskas, Yan and Van de Walle (Phys. Rev. B 90, 075202), on each method's anharmonic curves. All take HSE06's electron–phonon coupling with the bands within 26 meV of the edge, uncorrected for the cell's charge, and a point charge's Sommerfeld factor at HSE06's harmonic mean mass. That analysis is by our own code. There is no spin–orbit coupling, dispersion term, vibrational entropy or narrowing of the gap by vibrations.", "lab_check": {"result": "This kind missed most of the marks that were set before it was compared with measurements. Only its levels passed. The figures are HSE06's, mostly for Si, Ge and GaN, and no gate oxide or silicon nitride was checked.", "levels": "Passed in HSE06 and DD-r²SCAN, and missed in the other two. 55 of 57 were found, and missed by 0.13 eV on average (10% of the gap), and by up to 0.67. DD-r²SCAN's missed by 0.13, HISS's by 0.18 and r²SCAN's by 0.28. Differences within a host missed by 0.14 eV, which is 90% of their mean size, though those over 0.2 eV had the right sign in 93% of pairs. The only three in oxides (Ga₂O₃ and ZnO) were all about 0.4 eV too shallow (34 to 71% of their depth). HSE06's gaps of GaN and AlN are 8% too narrow, and the other hybrids' 5 to 16% too wide. Oxides' gaps may be further off.", "relaxation_energies": "Missed. 20 were too large by 0.17 eV on average (53% of the measured mean), as an offset and not a factor, and the other hybrids' were larger still. In GaN about 0.07 eV of that comes from how the measured ones are defined. Changes within a host were good to 28%, and those over 0.1 eV had the right sign in 96% of pairs. Ten phonon energies were 37% too low, largely as they leave out the ions beyond the cell.", "light": "Missed. All 16 energies were too low, by 0.45 eV on average (17%; DD-r²SCAN's missed by 12% and HISS's by 11%) and by up to 1.3 in ZnO, though changes over 0.2 eV within a host all had the right sign. Ten widths in GaN were within 11% on average, but their order was unreliable.", "cross_sections": "Missed badly. 30 of 44 got a value. The 16 that release under three times their relaxation energy were off by a median factor of 10, and by up to 10⁵. The other 14 were off by a median factor of about 6,000, and by up to 10¹⁰ or more, nearly all too low, as were all 7 at attractive centres.", "barriers": "Missed. The cross-sections' own had a value for only 11, which missed by 0.02 eV on average, or as much as their size. Of the 16 classical barriers on the curves, 8 were under 0.1 eV, and the rest were 0.12 to 2.3 eV. So a high barrier or a small cross-section here doesn't show that the real capture is slow."}, "known_error": "A random sample, of 69 levels of 25 defects, was repeated in HSE06 in a cell about twice as large, at one k-point. In gaps over 2 eV the levels moved by 0.3% of the gap on average, the relaxation energies by 1.5% of their mean and the barriers by 5% of theirs. In narrower gaps those were 1.3%, 7% and 27%, the last mostly in a few cases. Cross-sections typically moved under twofold, but at worst by over 10⁵ (in Ge). By the later, fuller set of those repeats, about one in nine distances between the minima, and one in seven Huang–Rhys factors, moved by 10% or more. Searching 26 crossings in all coordinates changed their barriers by about 20% of their mean, and lowered 5 by over 0.1 eV. In a small cell, VASP's HSE06 repeated 172 sums of the two relaxation energies to 0.3% of their mean in the wider gaps, and to 0.5% in the narrower. In one more it ended in another electronic state, and was 55% higher. A barrier that rests on an extended curve is rough. Searching 61 defects again, with three times the random moves, found a lower state at 7 of their 183 stable charges (4%).", "definitions": "Q is the mass-weighted distance along the straight line from the higher charge's minimum (x = 0) to the lower's (x = 1). A charge's relaxation energy is its energy at the other's structure above its own minimum. Its phonon energy is from the cell's curvature along Q about that minimum, and its Huang–Rhys factor counts the phonons in its relaxation. A barrier on the curves is the least classical energy at which the two states meet, with the carrier at its band's edge. Tunnelling or a crossing off the line can make a real activation energy far lower, and a repulsive centre's field adds to it. Marcus's is (released − λ)²/4λ, for the mean relaxation energy λ, where the two are within twofold. A capture is inverted if it releases more than the final charge's relaxation energy. Light's energies are vertical ones, between the level and that band's edge. They're given where they lie in the gap and both charges keep the carrier on the defect, and don't show that it glows. A width is at half height, for a Gaussian. It takes one vibration along the line for all those in the cell, and so is narrower than they would give wherever soft and stiff ones both take part. A cross-section is for direct capture by many phonons alone, into one final structure, and is the coefficient over √(3kT/m), with the density-of-states mass. It leaves out capture through excited or hydrogen-like states, other vibrations, Auger capture and light, so a real one can be far larger. The carrier is taken to be in its band, though many oxides trap holes by themselves. A host's atom between the sites, with an empty site beside it, has sometimes just swung aside by about 1 Å, with its bonds whole. A small v is a vacancy.", "notes_with_values_in_HSE06_unless_they_name_another_method": ["Some of these results are doubtful; see the notes after them."], "band_gap_eV": {"HSE06": 7.82, "DD-r²SCAN": 10.58, "HISS": 8.97, "r²SCAN": 6.61}, "level_above_valence_band_eV": {"HSE06": 5.35, "DD-r²SCAN": 7.15, "HISS": 5.99, "r²SCAN": 4.55}, "distance_between_the_minima_u½Å": {"HSE06": 7.16, "DD-r²SCAN": 5.66, "HISS": 6.24, "r²SCAN": 6.29}, "longest_move_of_an_atom_Å": {"HSE06": 1.15, "DD-r²SCAN": 0.68, "HISS": 0.83, "r²SCAN": 1.0}, "part_of_each_relaxation_energy_from_ions_beyond_the_cell_eV": 0.33, "states": [{"charge": -2, "net_spin_μB": 1, "structure_in_HSE06": "One Si lies between the sites, with 4 O at 1.60 to 1.62 Å. One O lies between the sites, with 2 Si at 1.60 to 1.62 Å. One O lies between the sites, with 2 Si at 1.58 to 1.79 Å. One P lies on a 4-fold site of Si, with 4 O at 1.45 to 1.57 Å. A 4-fold site of Si is empty, 1.67 Å from the Si, 2.41 Å from the O and 5.09 Å from the O. A 2-fold site of O is empty, 1.70 Å from the Si, 1.07 Å from the O and 3.67 Å from the O. A 2-fold site of O is empty, 2.68 Å from the Si, 1.62 Å from the O and 1.45 Å from the O. A 4-fold site of Si is empty, 2.78 Å from the Si, 2.51 Å from the O and 2.73 Å from the O.", "relaxation_energy_eV": {"HSE06": 1.33, "DD-r²SCAN": 1.69, "HISS": 1.54, "r²SCAN": 1.13}, "phonon_energy_meV": {"HSE06": 23, "DD-r²SCAN": 21, "HISS": 21, "r²SCAN": 20}, "Huang_Rhys_factor": {"HSE06": 47.0, "DD-r²SCAN": 68.0, "HISS": 60.0, "r²SCAN": 44.0}}, {"charge": -3, "net_spin_μB": 0, "structure_in_HSE06": "One Si lies between the sites, with 4 O at 1.60 to 1.62 Å. One O lies between the sites, with 2 Si at 1.60 to 1.62 Å. One O lies between the sites, with 2 Si at 1.58 to 1.79 Å. One P lies on a 4-fold site of Si, with 4 O at 1.45 to 1.57 Å. A 4-fold site of Si is empty, 1.68 Å from the Si, 2.39 Å from the O and 5.09 Å from the O. A 2-fold site of O is empty, 1.70 Å from the Si, 1.03 Å from the O and 3.67 Å from the O. A 2-fold site of O is empty, 2.67 Å from the Si, 1.65 Å from the O and 1.42 Å from the O. A 4-fold site of Si is empty, 2.77 Å from the Si, 2.57 Å from the O and 2.67 Å from the O.", "relaxation_energy_eV": {"HSE06": 2.13, "DD-r²SCAN": 1.82, "HISS": 1.97, "r²SCAN": 1.78}, "phonon_energy_meV": {"HSE06": 22, "DD-r²SCAN": 21, "HISS": 20, "r²SCAN": 21}, "Huang_Rhys_factor": {"HSE06": 85.0, "DD-r²SCAN": 73.0, "HISS": 84.0, "r²SCAN": 72.0}}], "electron_capture": {"reaction": "P_Si–v_Si(-2) + e⁻ → P_Si–v_Si(-3)", "centre": "repulsive", "energy_released_eV": {"HSE06": 2.47, "DD-r²SCAN": 3.43, "HISS": 2.98, "r²SCAN": 2.06}, "barrier_on_the_curves_eV": {"HSE06": 0.02, "r²SCAN": 0.01}, "Marcus's_barrier_eV": {"HSE06": 0.08, "DD-r²SCAN": 0.4, "HISS": 0.21, "r²SCAN": 0.06}, "emitted_light_eV": {"HSE06": 0.35, "DD-r²SCAN": 1.62, "HISS": 1.01, "r²SCAN": 0.28}, "its_width_at_0_K_eV": {"DD-r²SCAN": 0.62, "HISS": 0.64}, "absorbed_light_that_frees_the_carrier_eV": {"HSE06": 3.8, "DD-r²SCAN": 5.12, "HISS": 4.53, "r²SCAN": 3.2}, "doubts_on_the_cross_section": "A point charge overstates the repulsion of so heavy or weakly screened a carrier.", "direct_multiphonon_cross_section_at_300_K_cm²": {"HSE06": 1e-22, "r²SCAN": 9.4e-23}, "in_HSE06": {"coupling_eV_per_u½Å": 0.015, "coupling_taken_at": "P_Si–v_Si(-3)", "Sommerfeld_factor_at_300_K": 1.3e-08, "coefficient_at_300_K_cm³_per_s": 1.7e-15, "cross_section_cm²": {"150 K": "under 1e-24", "450 K": 1.3e-21}, "its_activation_energy_near_300_K_eV": 0.18}}, "hole_capture": {"reaction": "P_Si–v_Si(-3) + h⁺ → P_Si–v_Si(-2)", "centre": "attractive", "energy_released_eV": {"HSE06": 5.35, "DD-r²SCAN": 7.15, "HISS": 5.99, "r²SCAN": 4.55}, "barrier_rests_on_an_extended_curve_in": "DD-r²SCAN and r²SCAN", "barrier_on_the_curves_eV": {"HSE06": "not found, as the level stops moving", "DD-r²SCAN": "over 2.5", "HISS": "not found, as the level stops moving", "r²SCAN": "over 2.5"}, "Marcus's_barrier_eV": {"HSE06": 1.9, "DD-r²SCAN": "over 2.5", "HISS": "over 2.5", "r²SCAN": 1.64}, "emitted_light_eV": {"HSE06": 4.02, "DD-r²SCAN": 5.46, "HISS": 4.45, "r²SCAN": 3.41}, "its_width_at_0_K_eV": {"HSE06": 0.51, "DD-r²SCAN": 0.59, "HISS": 0.5, "r²SCAN": 0.51}, "absorbed_light_that_frees_the_carrier_eV": {"HSE06": 7.48, "DD-r²SCAN": 8.96, "HISS": 7.96, "r²SCAN": 6.33}, "no_cross_section": "No usable electron–phonon coupling was obtained."}, "agreement_between_methods": {"the_level_lies": {"in the gap's upper half": "HSE06, DD-r²SCAN, HISS and r²SCAN"}, "the_lower_barrier_on_the_curves_is": {"the electron's": "DD-r²SCAN and r²SCAN"}, "the_electron's_capture_is": {"inverted": "HSE06, DD-r²SCAN, HISS and r²SCAN"}, "the_hole's_capture_is": {"inverted": "HSE06, DD-r²SCAN, HISS and r²SCAN"}, "range_of_λ_among_the_hybrids_as_percent_of_its_mean": 2}, "atoms_in_HSE06": {"orbital_that_takes_the_carrier": "By Löwdin's projections at x = 0.5 and one k-point, which can make like atoms differ, it has 50% on O3 (mostly p) and 36% on O11 (mostly p), and 3% on the half of the atoms that is furthest from the defect.", "bonds_and_near_distances_that_change_most_Å_from_-2_to_-3": ["O11–O3 2.254 → 3.367", "O3–O2 2.912 → 3.420", "O9–O2 4.147 → 4.045", "Si4–O3 1.591 → 1.537", "Si4–O13 1.635 → 1.685", "Si5–O11 1.575 → 1.526", "Si4–O14 1.645 → 1.678", "Si4–O12 1.622 → 1.653", "Si5–O15 1.640 → 1.665"], "columns": "atom | place at x = 0, in Å from the defect's middle | move to x = 1, in Å | moments at x = 0 and 1, in μB | Bader charges likewise", "about_those_places": "The cell is periodic, and some of these atoms lie nearer to each other, or to the defect's middle, by their images in the next cell than by these places."}, "curves_in_HSE06": {"columns": "x | Q in u½Å | the cell's energy in eV above its own minimum, of P_Si–v_Si(-2) | of P_Si–v_Si(-3). Brackets mark a point that the curve leaves out, as one charge's electrons are changing their state there or before it, and a dash one that wasn't obtained.", "points": ["-0.67 | -4.78 | 2.621 | (7.599)", "-0.52 | -3.75 | 1.436 | (5.980)", "-0.38 | -2.69 | 0.643 | 4.378", "-0.24 | -1.69 | 0.221 | 3.172", "0.00 | 0.00 | 0.000 | 1.795", "0.10 | 0.72 | 0.027 | 1.406", "0.20 | 1.43 | 0.094 | 1.097", "0.30 | 2.15 | 0.186 | 0.849", "0.40 | 2.86 | 0.288 | 0.644", "0.50 | 3.58 | 0.394 | 0.471", "0.60 | 4.30 | 0.498 | 0.323", "0.70 | 5.01 | 0.602 | 0.196", "0.80 | 5.73 | 0.713 | 0.095", "0.90 | 6.45 | 0.839 | 0.026", "1.00 | 7.16 | 0.994 | 0.000", "1.24 | 8.86 | 1.567 | 0.197", "1.40 | 10.04 | 2.220 | 0.641", "1.57 | 11.23 | (3.156) | 1.433", "1.73 | 12.40 | – | 2.631"]}, "host_crystal": {"primitive_cell_Å": ["4.9192 0.0000 0.0000", "-2.4596 4.2602 0.0000", "0.0000 0.0000 5.4160"], "supercell_matrix": [[-2, 1, 0], [-2, -3, 0], [2, 1, 2]], "nearest_image_Å": 13, "means_over_directions_in_r²SCAN": {"optical_permittivity": 2.4, "static_permittivity": 4.5, "mean_longitudinal_optical_phonon_meV": 124}, "masses_of_one_band_and_valley_in_HSE06": {"electron": {"density_of_states": 0.49, "harmonic_mean": 0.49}, "hole": {"density_of_states": 4.2, "harmonic_mean": 3.0}}}, "notes_on_the_results": {"notes_with_values_in_HSE06_unless_they_name_another_method": ["P_Si–v_Si(-2) is never the lowest charge (a negative U), by at least 0.15 eV: -1 and -3 are equal at 5.09 eV from the valence band's edge.", "This P_Si–v_Si(-3) lies 0.41 eV above the lowest that was found at that charge, and so is metastable. The level between the two charges' lowest states is at 4.94 eV from the valence band's edge.", "In HSE06, DD-r²SCAN, HISS and r²SCAN the charge correction of P_Si–v_Si(-3) is large or fits poorly, so the level is less sure.", "In HSE06 and HISS the level stops moving along the line before it reaches the valence band. An excited state, which an extended curve may follow, or other motions could still take it there, so this doesn't show that holes are captured slowly.", "In HSE06, DD-r²SCAN, HISS and r²SCAN an atom moves by over 0.6 Å, so one straight vibration describes the change only roughly.", "In DD-r²SCAN and HISS an atom ended over 0.25 Å from its start, so the values are for another structure than HSE06's.", "In HISS the carrier moves to other atoms on the way to the valence band, and the curves follow it. Its first orbital might still reach the band.", "A level that involves a strongly relaxed state can depend on the cell. "]}, "run_times": ["HSE06 relaxation and search for lower electronic states in our DFT code, 4 runs (143 atoms): 21 to 39 s each on one H100.", "HSE06 in our DFT code: both charges' relaxations, the points of both curves, and the searches for lower electronic states (143 atoms): 235 s on one H100.", "HSE06 relaxation of the perfect supercell, and band edges in the primitive cell, in our DFT code (144 atoms): 15 s on one H200.", "HSE06 electron–phonon couplings with the band edges in our DFT code (143 atoms): 113 s on one H100.", "DD-r²SCAN in our DFT code: both charges' relaxations, the points of both curves, and the searches for lower electronic states (143 atoms): 284 s on one H100.", "DD-r²SCAN relaxation of the perfect supercell, and band edges in the primitive cell, in our DFT code (144 atoms): 14 s on one H200.", "HISS in our DFT code: both charges' relaxations, the points of both curves, and the searches for lower electronic states (143 atoms): 274 s on one H100.", "HISS relaxation of the perfect supercell, and band edges in the primitive cell, in our DFT code (144 atoms): 24 s on one H200.", "r²SCAN in our DFT code: both charges' relaxations, the points of both curves, and the searches for lower electronic states (143 atoms): 1,196 s on 32 vCPUs (AMD EPYC 9755).", "r²SCAN relaxation of the perfect supercell, and band edges in the primitive cell, in our DFT code (144 atoms): 10 s on 32 vCPUs (AMD EPYC)."]}